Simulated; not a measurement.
{"title": "Diffusion of Ta through Pd₂Si, by Pd vacancies", "series": ["Guests in Pd₂Si, on the Pd site", "Ta in silicides, on a metal's site"], "method": "Plane-wave PAW DFT in our DFT code, in a neutral periodic cell of the ideal crystal, of fixed size, at 0 K, with no zero-point energy or spin–orbit coupling. The learned potential PET-OMat-S 1.0 proposed starting structures, and gives none of the values. r²SCAN relaxed them with quicker settings: a 2×2×2 k-mesh, a smearing of 0.2 eV, coarser grids, larger cores for a host's late metals, and plane waves that fade out around 390 eV. r²SCAN's energies are single points at those structures, on a 6×6×5 mesh (interpolated from a coarser one) with that cutoff at 390 eV and a search for lower electronic and magnetic states, and are extrapolated from a smearing of 0.1 eV to none. PBEsol, RPBE and optB86b-vdW gave single points on the coarse mesh, with spin only where r²SCAN has moments and with those structures stretched to each one's own lattice, and take r²SCAN's correction for the mesh. Tantalum has 13 valence electrons.", "search": "The potential found 23 forms and tried 98 paths between them. r²SCAN then made 20 relaxations, screened the saddles that could matter by single points, and made 11 climbing-image elastic bands, from bent starts. No saddle's vibrations were calculated. The search allows one vacancy, within 5.1 Å of the guest, and at most one host atom on a wrong site, so it leaves out clusters of vacancies. This is diffusion through the perfect lattice, while in a real film grain boundaries are often much faster.", "definitions": "The migration barrier is the highest saddle of the lowest path found on which the guest can travel without end, over the defect's lowest form. The pair has to travel as a whole, so the vacancy must also get round the guest, or leave it and come back. A binding energy is positive where the two attract. The activation energies are the highest saddle over the lone guest on its site, with and without the cost of making the vacancy, and hold at low temperature while few guests are paired. But where a vacancy costs less than the binding energy, most guests on these sites are paired in equilibrium, so the one with equilibrium vacancies counts from the pair, and equals the migration barrier. Clusters aren't allowed for. A guest that prefers another sort of site has to pay that difference too. A removed host atom goes to a reservoir at either of two limits. Each is where the host meets that pure element (face-centred cubic Pd; diamond-cubic Si) or, if that comes first, where the other element's vacancies cost nothing. Each method has its own limits, which are named as in r²SCAN. These are outer bounds, which ignore antisites, the host's other compounds and any that the guest would form. A relaxation volume is by how much the defect would swell the crystal at a fixed shape (which the bulk modulus also assumes), and directions are on the conventional cell's three axes.", "known_errors": "Against measurements, the main method's activation energies with equilibrium vacancies, taken at a pure element's chemical potential or midway between the two and not at these records' narrower limits, were 51% off on average (2.25 eV, and at worst 101% too high, for Mo in MoSi₂) for 10 cases in TiC, ZrC, NbC, NiAl, MoSi₂, TiSi₂, CoSi₂ and TiN, and 9 were too high. That misses our mark for the values. The other functionals erred alike. The cell's size and the search's limits explain a part. The rest, which wasn't tested, is probably that real samples are off stoichiometry, and diffuse by clusters of defects or along boundaries. So diffusion in a real film may be many decades faster. The barrier wasn't checked apart from the other terms. In tests, a final mesh 1.6 times as dense moved 9 barriers by 0.01 eV on average (0.4% of their size, and 0.03 eV at most), and 21 vacancies' formation energies by 0.03 eV on average (1.4% of their size, and 0.13 eV at most). Cells of twice the size moved 14 barriers by 0.09 eV on average (3.0% of their size, and 0.39 eV at most), and 12 vacancies' formation energies by 0.07 eV on average (2.3% of their size, and 0.29 eV at most). VASP in our DFT code's place moved 7 barriers by 0.01 eV on average (0.3% of their size, and 0.02 eV at most), and 4 vacancies' formation energies by 0.01 eV on average (0.3% of their size, and 0.02 eV at most). The search can miss a lower path or form. Of 53 routes that a test searched again, twice as hard and with other potentials, 4 ended with a saddle or a resting form over 0.1 eV lower, and 2 with one that much higher, by up to 23% of the barrier. Binding energies are less sure in proportion. The denser mesh moved 7 of them by 0.03 eV on average (9% of their size, and 0.06 eV at most), and the larger cells moved 10 by 0.04 eV (10%, and 0.14 eV at most).", "host": {"name": "Pd₂Si", "structure": "Fe₂P type", "space_group": "P-62m (189)", "r²SCAN lattice constants, Å": [6.468, 6.468, 3.505], "r²SCAN bulk modulus, GPa": 194, "supercell": "108 sites, at least 11.2 Å from their images", "formation energy, eV per atom": {"r²SCAN": -0.69, "PBEsol": -0.76, "RPBE": -0.66, "optB86b-vdW": -0.67}, "r²SCAN mean Bader charges, e": {"Pd": -0.39, "Si": 0.78}, "r²SCAN chemical potentials, in eV from the pure elements'": {"Pd-rich": {"Pd": 0.0, "Si": -2.08}, "Si-rich": {"Pd": -1.04, "Si": 0.0}}}, "values": {"migration barrier, eV": {"r²SCAN": 1.65, "PBEsol": 1.76, "RPBE": 1.43, "optB86b-vdW": 1.6}, "vacancy's formation energy, eV": {"against pure Pd": {"r²SCAN": 1.58, "PBEsol": 1.71, "RPBE": 1.44, "optB86b-vdW": 1.64}, "Pd-rich": {"r²SCAN": 1.58, "PBEsol": 1.71, "RPBE": 1.44, "optB86b-vdW": 1.64}, "Si-rich": {"r²SCAN": 0.54, "PBEsol": 0.57, "RPBE": 0.45}}, "activation energy with equilibrium vacancies, eV": {"Pd-rich": {"r²SCAN": 3.12, "PBEsol": 3.34, "RPBE": 2.8, "optB86b-vdW": 3.06}, "Si-rich": {"r²SCAN": 2.09, "PBEsol": 2.19, "RPBE": 1.81, "optB86b-vdW": 2.05}}, "binding energy of the lowest pair, eV": {"r²SCAN": 0.1, "PBEsol": 0.14, "RPBE": 0.07, "optB86b-vdW": 0.17}, "activation energy at a fixed concentration of vacancies, eV": {"r²SCAN": 1.55, "PBEsol": 1.62, "RPBE": 1.36, "optB86b-vdW": 1.43}, "the path's highest hop that moves the guest": {"in which": "the guest moves 2.74 Å", "its top over the lowest pair, eV": {"r²SCAN": 1.55, "PBEsol": 1.63, "RPBE": 1.43, "optB86b-vdW": 1.56}}, "directions": "That barrier is for travel along [0 0 1] or any equivalent. A vacancy that goes further than 5.1 Å from the guest wasn't tried, and might open more directions at that barrier.", "migration barrier in all three dimensions (an upper bound), eV": {"r²SCAN": 1.84, "PBEsol": 1.91, "RPBE": 1.67, "optB86b-vdW": 1.86}}, "rates": {"about": "Each is log₁₀ of a rate in s⁻¹, as ν exp(−E/kT) with that functional's energy. ν is 1.9 THz, the frequency in a sine-shaped well of the limiting hop's r²SCAN height, length and mass. That leaves out the entropy and the number of equivalent hops, which can add two or more decades, and an error of 0.1 eV is 0.75 decades at 400 °C.", "one pair's passages over the highest saddle": {"100 °C": {"r²SCAN": -10.0, "PBEsol": -11.5, "RPBE": -7.1, "optB86b-vdW": -9.3}, "400 °C": {"r²SCAN": -0.1, "PBEsol": -0.9, "RPBE": 1.5, "optB86b-vdW": 0.3}, "800 °C": {"r²SCAN": 4.5, "PBEsol": 4.0, "RPBE": 5.5, "optB86b-vdW": 4.8}}}, "the lowest form, in r²SCAN": {"form": "The guest is on a site of Pd, 0.23 Å from its centre. Empty site: Pd (2.6 Å from the guest).", "guest's nearest atoms' distances, Å": {"Si": [2.62, 2.62, 2.75, 2.76, 2.83], "Pd": [2.76, 2.95, 2.96, 3.0, 3.0, 3.03, 3.04, 3.24, 3.38]}, "guest's Bader charge, e": 1.33, "guest's Bader volume, Å³": 14.6, "guest's moment, μB": 0.0, "relaxation volume, Å³": -3.0, "atoms around the guest (x y z from it, Å)": "Si 0.48 -1.87 1.76; Si 0.49 1.88 1.76; Si 0.48 -1.89 -1.94; Si 0.49 1.90 -1.94; Pd 2.01 0.00 -1.89; Si -2.83 0.00 -0.07; Pd -1.95 1.48 1.65; Pd -1.96 -1.48 1.65; Pd -1.91 1.46 -1.78; Pd -1.92 -1.46 -1.79; Pd 2.24 2.04 0.01; Pd 2.25 -2.04 0.02; Pd -0.13 0.00 3.24; Pd -0.71 -3.30 -0.07; Pd -0.73 3.33 -0.07"}, "the highest saddle, in r²SCAN": {"on a hop in which": "an atom of Pd moves 2.51 Å", "guest's nearest atoms' distances, Å": {"Si": [2.55, 2.57, 2.59, 2.64], "Pd": [2.68, 2.71, 2.93, 2.95, 2.97, 3.03, 3.06, 3.14, 3.16]}, "guest's Bader charge, e": 1.27, "guest's Bader volume, Å³": 14.0, "guest's moment, μB": 0.0, "relaxation volume, Å³": 4.6, "atoms around the guest (x y z from it, Å)": "Si 1.96 0.36 -1.59; Si -1.48 -1.78 1.13; Si -1.49 2.12 0.15; Si 1.82 0.08 1.91; Pd -2.14 0.27 -1.60; Pd -0.15 -2.60 -0.76; Pd -2.13 0.44 1.95; Pd 2.64 -1.32 0.04; Pd 0.39 2.25 1.90; Pd 0.76 -2.25 1.88; Pd 0.71 2.56 -1.52; Pd 0.11 0.19 -3.14; Pd 2.66 1.68 0.30"}, "path": {"about": "Energies here are r²SCAN's with the quicker settings, over form A, which is the lowest with the final ones. These hops can be repeated without end, and each round advances the guest by 3.51 Å along [0 0 1] on average.", "forms": {"A": {"energy, eV": 0.0, "form": "The guest is on a site of Pd, 0.23 Å from its centre. Empty site: Pd (2.6 Å from the guest)."}, "B": {"energy, eV": 0.01, "form": "The guest is on a site of Pd, 0.16 Å from its centre. Empty site: Pd (3.5 Å from the guest)."}, "C": {"energy, eV": 0.19, "form": "The guest is on a site of Pd, 0.14 Å from its centre. Empty site: Pd (2.9 Å from the guest)."}, "D": {"energy, eV": 0.12, "form": "The guest is on a site of Pd, 0.19 Å from its centre. Empty site: Pd (3.5 Å from the guest)."}, "E": {"energy, eV": 1.19, "form": "The guest is on a site of Pd, 0.22 Å from its centre. Empty site: Pd (2.7 Å from the guest)."}, "F": {"energy, eV": 1.31, "form": "The guest is on a site of Pd, 0.05 Å from its centre. Empty site: Pd (4.2 Å from the guest)."}}, "hops": [{"from": "A", "to": "B", "in which": "an atom of Pd moves 2.51 Å", "top, eV": 0.92}, {"from": "B", "to": "C", "in which": "an atom of Pd moves 2.64 Å", "top, eV": 1.51}, {"from": "C", "to": "D", "in which": "an atom of Pd moves 2.55 Å", "top, eV": 0.94}, {"from": "D", "to": "C", "in which": "an atom of Pd moves 2.55 Å", "top, eV": 0.94}, {"from": "C", "to": "E", "in which": "the guest moves 2.74 Å", "top, eV": 1.61}, {"from": "E", "to": "F", "in which": "an atom of Pd moves 2.51 Å", "top, eV": 1.67}, {"from": "F", "to": "E", "in which": "an atom of Pd moves 2.51 Å", "top, eV": 1.67}, {"from": "E", "to": "C", "in which": "the guest moves 2.74 Å", "top, eV": 1.61}, {"from": "C", "to": "B", "in which": "an atom of Pd moves 2.64 Å", "top, eV": 1.51}, {"from": "B", "to": "A", "in which": "an atom of Pd moves 2.51 Å", "top, eV": 0.92}]}, "run_times": ["r²SCAN relaxation of the perfect supercell, in our DFT code (108 atoms): 83 s on 16 vCPUs (AMD EPYC).", "r²SCAN single points at the full cutoff, on the fine mesh with a search for lower electronic states, and on the coarse mesh, in our DFT code, 8 runs (107 to 108 atoms): 28 to 38 s each on one H100.", "single points in PBEsol, RPBE, optB86b-vdW, in our DFT code, 4 runs (107 to 108 atoms): 11 to 33 s each on one H100.", "relaxations of a reference crystal or molecule in each functional, in our DFT code, 8 runs (1 to 9 atoms): 5 to 43 s each on 8 vCPUs (AMD EPYC, Intel Xeon).", "a search for forms and paths with the learned potential PET-OMat-S 1.0, which only proposes structures (107 atoms): 1,161 s on 8 vCPUs (AMD EPYC).", "a stretch of the search for the lowest path, which is many r²SCAN relaxations and elastic bands, in our DFT code (107 atoms): 375 s on one H100.", "a search for single sites' forms with the learned potential PET-OMat-S 1.0, which only proposes structures, 2 runs (107 to 108 atoms): 101 to 696 s each on 4 vCPUs (Intel Xeon).", "r²SCAN relaxations of one site, in our DFT code, 2 runs (107 to 108 atoms): 579 to 794 s each on 8 vCPUs (Intel Xeon)."]}